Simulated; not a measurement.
{"formula": "HfNiZn", "space_group": "P-62m", "property": "relaxed structure and formation energy", "method": {"name": "r²SCAN", "program": "dft", "known_error": "On alloys and other crystals with few anions or none in our tests, it missed measured formation enthalpies by 0.05 eV per atom and volumes by 1.5% on average. Its competing phases and elements may have used any of our builds. Put on one zero, their energies agreed within 0.13 meV per atom in nine of ten, but about one magnetic run in fifty ended in another state."}, "notes": ["A learned potential took the relaxation's first steps, and DFT finished it. No distortion of lower symmetry was looked for, except any that an order of spins or orbitals brings, so the crystal may be unstable against one.", "The values with spin–orbit coupling rest on a further run, with no atom moved. All the others leave it out.", "The hull is built from a list of measured and predicted phases of these elements, in the same method. Most of those were relaxed by a learned potential and then loosely by DFT, which in a few left the potential's cell as it was.", "In our tests the cohesive energies of 22 transition metals missed by 0.4 eV per atom on average, and a compound carries its elements' errors in proportion.", "The states at the Fermi level are averaged over about 0.1 eV.", "A label such as Ni1 counts that element's sites, in the structure's order.", "The formation energy is relative to hcp Hf, ferromagnetic fcc Ni and hcp Zn.", "Our list of phases has no other structure of this formula, so none was compared."], "structure": {"cell": {"a": 6.789, "c": 3.385}, "sites": [["Hf", "3f", 0.4057, 0, 0], ["Ni", "1a", 0, 0, 0], ["Ni", "2d", "1/3", "2/3", 0.5], ["Zn", "3g", 0.7422, 0, 0.5]], "relaxed_in": "r²SCAN", "before_relaxation": {"source": "a calculated one from the Alexandria database", "space_group": "P-62m", "cell": {"a": 6.811, "c": 3.452}, "sites": [["Hf", "3f", 0.4057, 0, 0], ["Ni", "1a", 0, 0, 0], ["Ni", "2d", "1/3", "2/3", 0.5], ["Zn", "3g", 0.7429, 0, 0.5]]}}, "values": {"formation_energy_eV_per_atom": -0.44, "energy_above_hull_meV_per_atom": 0, "cohesive_energy_eV_per_atom": 4.6, "band_gap_eV": 0.0, "states_at_fermi_level_per_eV_per_atom": 0.63, "unenhanced_sommerfeld_coefficient_mJ_per_K2_per_mol_of_atoms": 1.48, "density_g_per_cm3": 11.15, "volume_Å3_per_atom": 15.01, "magnetic_order": "none", "formation_energy_with_spin_orbit_eV_per_atom": -0.443, "band_gap_with_spin_orbit_eV": 0.0, "states_at_fermi_level_with_spin_orbit_per_eV_per_atom": 0.62, "dimensions_of_bonding": 3, "is_polar": false, "nearest_neighbours_Å": {"Ni–Zn": 2.43, "Hf–Ni": 2.67}, "neighbours": {"Hf": "5 Ni (4 at 2.67 and 1 at 2.75 Å), 6 Zn (2 at 2.84 and 4 at 2.95 Å) and 2 Hf at 3.39 Å", "Ni1": "6 Zn at 2.43 Å and 3 Hf at 2.75 Å", "Ni2": "3 Zn at 2.56 Å and 6 Hf at 2.67 Å", "Zn": "4 Ni (2 at 2.43 and 2 at 2.56 Å) and 6 Hf (2 at 2.84 and 4 at 2.95 Å)"}, "shortest_distances_of_other_pairs_Å": {"Zn–Zn": 3.03, "Ni–Ni": 3.39}, "lowest_mixture_of_other_formulas": [{"formula": "Hf2Ni2Zn3", "space_group": "C2/m", "share_of_atoms": 0.778, "formation_energy_eV_per_atom": -0.396, "structure_is_by_analogy": true}, {"formula": "HfNi", "space_group": "Cmcm", "share_of_atoms": 0.222, "formation_energy_eV_per_atom": -0.5, "structure_is_from": "the Materials Project"}], "energy_above_that_mixture_meV_per_atom": -21}, "notes_on_the_results": {"notes": ["The relaxed crystal is itself among the listed phases, one from Alexandria.", "No lower state came from starting with parallel spins."]}, "run_times": {"relaxation_and_ground_state": ["The learned potential PET-OMat, first guess at the structure, which DFT may not use (9 atoms): 10 s on 4 vCPUs (AMD EPYC).", "r²SCAN single point, 5 runs (9 atoms): from 7 s (275 k-points, light settings) to 33 s (960 k-points) on 4 vCPUs (AMD EPYC), summing to 80 s.", "r²SCAN relaxation (9 atoms, 396 k-points, 6 steps): 40 s on 4 vCPUs (AMD EPYC).", "r²SCAN relaxation (9 atoms, 960 k-points, 4 steps): 15 s on 16 vCPUs (AMD EPYC).", "r²SCAN single point with band energies (9 atoms, 432 k-points, bands at 158 k-points): 12 s on 16 vCPUs (AMD EPYC).", "r²SCAN single point with density of states (9 atoms, 225 k-points, 1,800-point k-mesh for the density of states): 27 s on 4 vCPUs (AMD EPYC).", "r²SCAN+SOC single point with density of states (9 atoms, 225 k-points, 1,800-point k-mesh for the density of states): 36 s on 16 vCPUs (AMD EPYC).", "Together these used 27 vCPU-minutes."]}}